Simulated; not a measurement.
{"formula": "ErNiC2", "space_group": "Amm2", "property": "pair of antisites", "of": {"defect": "Er and Ni on each other's sites", "ends_as": "another defect, in which an exchanged atom lies far from the site that it was given", "charge": 0}, "method": {"name": "r²SCAN supercell, relaxed in a fixed cell", "program": "our DFT code", "known_error": "It wasn't checked against measurement; in our tests larger cells changed it by up to 0.52 eV, and may change it by more where the two atoms aren't neighbours or leave their sites."}, "notes": ["Two nearby atoms of unlike elements, from among Er and Ni, were exchanged in a supercell of 72 atoms that repeats every 9.8 Å, and all atoms were relaxed in the fixed cell.", "The remaining notes are on the crystal's structure and ground state.", "Er is calculated as trivalent, with its 4f electrons held in the core, so their moment and levels are left out. Its PAW file is pslibrary's, regenerated with an added f projector that was set by agreement with VASP."], "caution": "Some of these results are doubtful; see the notes after them.", "structure": {"cell": {"a": 3.528, "b": 4.468, "c": 5.947}, "sites": [["Er", "2a", 0, 0, 0], ["Ni", "2b", 0.5, 0, 0.3907], ["C", "4e", 0.5, 0.1532, 0.7002]], "relaxed_in": "r²SCAN", "starting_structure": "a calculated one from the Materials Project"}, "values": {"energy_to_exchange_two_nearby_atoms_eV": 6.34}, "ground_state": {"method": "r²SCAN", "program": "our DFT code", "energy_above_hull_meV_per_atom": 0, "magnetic_order_without_4f_moments": "none"}, "notes_on_the_results": {"notes": ["The cheapest pair is Er–Ni (2.92 Å), whose exchange takes 6.34 eV.", "The exchanged Ni ends 1.0 Å and the exchanged Er ends 1.0 Å from the site that it was given, so the energy is that of what the swap turns into, and not of a plain pair of antisites. The distances that shorten by 0.4 Å or more, to under 3.6 Å, are 2 Er–Ni from 3.53 to 2.68 Å, 3 Ni–Ni from 2.92 to 2.47 Å, 3 C–Ni from 2.62 to 2.08 Å, 1 Er–Ni from 3.72 to 3.31 Å, 1 C–Ni from 2.60 to 2.18 Å, 1 C–Er from 3.61 to 2.99 Å and 6 more, which may include new bonds. In all, 1 Ni, 1 Er and 1 C move by 0.7 to 1.0 Å.", "A learned potential (PET-OMat) finds that Er–Ni (2.92 Å) goes back, so DFT started that pair from the undistorted crystal. Also relaxed: Er–Ni (4.03 Å), 0.71 eV higher."]}, "run_times": {"this_property": ["The learned potential PET-OMat, relaxations of a supercell with an antisite pair, 2 runs (72 atoms, 1 defect position): 30 to 62 s each on 16 vCPUs (Intel Xeon).", "Our DFT code, r²SCAN relaxation in a fixed cell, 4 runs (72 atoms, 3×3×3 k-mesh): from 80 s (5 steps) to 2.6 min (11 steps) on 16 vCPUs (AMD EPYC), summing to 7.0 min.", "Our DFT code, r²SCAN single point, 9 runs: from 29 s (4 atoms, 3,240 k-points) to 6.5 min (72 atoms, 180 k-points) on 16 vCPUs, summing to 32 min.", "Our DFT code, r²SCAN single point (4 atoms, 486 k-points): 13 s on 4 vCPUs (AMD EPYC).", "Together these used 11 vCPU-hours.", "Its runs, timed or not, include those on the perfect crystal."]}}